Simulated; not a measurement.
{"property": "adsorption energy", "adsorbate": "Sn(NMe2)4", "adsorbate_name": "tetrakis(dimethylamido)tin", "adsorbate_formula": "C8H24N4Sn", "surface": "bare rutile SnO₂(110)", "series": ["Adsorption of the compounds M(NMe2)4 on bare rutile SnO₂(110), changing the central atom M", "Adsorption of Sn(NMe2)4 on bare oxides, changing the oxide", "Adsorption of Sn(NMe2)4 on rutile SnO₂(110), changing how the surface is ended"], "definition": "The energy of the slab with one adsorbate, less those of the relaxed clean slab and the free adsorbate, so that a negative one means binding. It has no zero-point, thermal or spin–orbit term.", "method": "Plane-wave PAW DFT, with a dipole correction and Gaussian smearing of 0.01 eV, extrapolated to none. r²SCAN+rVV10 relaxed the slabs at a cutoff of 570 eV with the Γ point. rev-vdW-DF2, RPBE-D3, HSE06-D3 and ωB97M-V are self-consistent single points on those structures, at 510 eV (570 for ωB97M-V). D3 is the dftd3 library's, with zero damping for RPBE and Becke–Johnson damping for HSE06. The free adsorbate is in a box, at Γ, relaxed from a conformer that the learned potential OrbMol chose. The DFT code's cutoffs are the middle of a smooth edge, and its single points have its search for lower electronic states. The slab's runs have no spin, and that with the adsorbate was tested for a magnetic state.", "slab": "The slab was cut from the bulk crystal, with 4 trilayers, of which the lowest 2 are held. Its back is bare and relaxed. Its cell has 96 O and 48 Sn, and one adsorbate on one side, which is 0.78 per nm².", "search": "The learned potential PET-MAD with D3 and another learned potential proposed poses from 240 starts and 48 further moves. DFT took a few steps in 10 trials, and went on to relax 4. The search was for the whole molecule, and didn't look for its reactions, whose products may lie much lower. Starts were put in contact, so a barrier may lie between the gas and a structure here.", "known_errors": "Against 25 measured energies of small molecules on bare MgO, TiO₂ and ZnO, r²SCAN+rVV10 passed our check. It missed them by 0.12 eV on average (20% of their mean), always binding too strongly, and changes between like cases by 0.08 eV (23%). The other methods' errors in the energies were 9% in rev-vdW-DF2, 17% in RPBE-D3, 24% in HSE06-D3 and 19% in ωB97M-V. None of those adsorbates had Sn, so this case counts as unchecked. In 76 adsorptions of molecules on silicon and, less often, its oxide and nitride, mostly weak ones, the mean differences from our values corrected to CCSD(T) were 8% (0.05 eV) for r²SCAN+rVV10, 10% for rev-vdW-DF2, 12% for ωB97M-V, 15% for RPBE-D3 and 17% for HSE06-D3. In 70 random cases, two searches that were at least as thorough as this one differed by over 0.05 eV in five (by up to 1.2 eV, or about 50%), and in a sixth only one of them found a minimum with the molecule whole. So a lower structure is missed in a few per cent or more. In 25 cases, 1.3 to 2 times the area moved the energy by 0.02 eV on average (1%), and 0.19 at most. In 27 cases on nine crystalline faces, a slab half as thick again moved it by 0.01 eV on average (1%) and 0.08 at most, but on rutile TiO₂(110) the thickness moved it by up to 0.3 eV (12%).", "notes": ["Binding on this face changes with the number of layers. On the bare slab, split water is bound about 0.1 eV (6%) more weakly than with five or six."], "adsorption_energy_eV": {"r²SCAN+rVV10": -3.29, "rev-vdW-DF2": -2.69, "RPBE-D3": -2.37, "HSE06-D3": -3.28, "ωB97M-V": -3.44}, "agreement": "The 5 functionals agree on the sign. They span 1.07 eV, or 33% of r²SCAN+rVV10's value.", "log10_of_the_desorption_rate_per_s": {"about": "Only an estimate, which takes the binding energy for the barrier. Its prefactor of 1e16 per second is assumed, and could be off by two or three powers of ten. Each 0.1 eV of error in the energy is about another, and r²SCAN+rVV10 mostly binds too strongly, so the true rate is probably higher, and may lie outside the range. A reaction may come first.", "150 °C": {"r²SCAN+rVV10": -23, "range_over_the_functionals": [-25, -12]}, "300 °C": {"r²SCAN+rVV10": -13, "range_over_the_functionals": [-14, -5]}}, "in_r²SCAN+rVV10": {"geometry": {"about": "A bond here is a distance within 0.4 Å of the sum of two covalent radii, or 0.3 Å with H.", "binding": "2 of its N are each bonded to 1 Sn of the surface.", "bonds_to_the_surface": {"adsorbate N (which had bonds to 2 C and 1 Sn) to surface Sn (which had bonds to 5 O)": {"ang": [2.35, 2.35], "bond_index_ICOBI": [0.42, 0.42]}}, "height_of_its_lowest_N_over_the_outermost_O_ang": 1.06, "its_most_changed_bonds_free_and_adsorbed_ang": {"Sn–N": [[2.033, 2.155], [2.033, 2.155], [2.033, 2.019], [2.033, 2.02]], "C–N": [[1.45, 1.494], [1.451, 1.494], [1.451, 1.492], [1.451, 1.492]], "C–H": [[1.098, 1.087], [1.102, 1.092], [1.102, 1.093], [1.102, 1.094]]}, "largest_move_in_the_slab_but_for_H_ang": {"Sn": 0.27}, "shortest_distance_to_its_periodic_images_ang": 4.87}, "parts_of_the_energy_eV": {"straining_the_slab": 0.96, "straining_the_adsorbate": 0.95, "between_its_periodic_images_without_the_slab": -0.01, "joining_the_two_in_those_shapes": -5.19}, "rVV10's_term_within_the_whole_eV": -1.05, "bader_charges_e": {"net_on_the_adsorbate's_atoms": 0.31, "at_its_closest_bonds_before_and_after": {"adsorbate N (which had bonds to 2 C and 1 Sn)": [-1.24, -1.2], "surface Sn (which had bonds to 5 O)": [2.53, 2.53]}}, "dipole_of_the_free_adsorbate_debye": 0.0, "shift_of_the_vacuum_level_on_adsorption_eV": -1.72, "other_relaxed_structures": [{"binding": "2 of its N are each bonded to 1 Sn of the surface.", "closest_bonds": ["adsorbate N (which had bonds to 2 C and 1 Sn) to surface Sn (which had bonds to 5 O), 2.33 Å", "adsorbate N (which had bonds to 2 C and 1 Sn) to surface Sn (which had bonds to 5 O), 2.34 Å"], "energy_from_the_same_zero_eV": -3.21}, {"binding": "Its Sn is bonded to 1 O of the surface; 1 of its N is bonded to 1 Sn of the surface.", "closest_bonds": ["adsorbate Sn (which had bonds to 4 N) to surface O (which had bonds to 2 Sn), 2.05 Å", "adsorbate N (which had bonds to 2 C and 1 Sn) to surface Sn (which had bonds to 5 O), 2.23 Å"], "energy_from_the_same_zero_eV": -3.17}], "structure": {"about": "In Å, from the slab's nearest atom, with z along the outward normal.", "cell_ang": [[11.709, 0.0, 0.0], [4.018, 10.997, 0.0], [0.0, 0.0, 37.0]], "adsorbate": ["Sn 0.67 -3.75 2.13", "C -2.13 -4.24 1.60", "N -0.86 -4.83 1.07", "C -0.85 -6.23 1.59", "H -2.98 -4.78 1.17", "H -2.22 -3.19 1.32", "H -2.16 -4.36 2.68", "H 0.03 -6.77 1.24", "H -1.74 -6.76 1.24", "H -0.87 -6.22 2.69", "C 2.20 -4.48 4.59", "N 1.57 -5.04 3.40", "C 2.26 -6.25 2.97", "H 1.79 -3.49 4.83", "H 3.29 -4.38 4.47", "H 2.03 -5.14 5.45", "H 2.15 -7.02 3.74", "H 1.86 -6.64 2.04", "H 3.33 -6.07 2.82", "C -0.91 -1.26 2.97", "N -0.22 -2.47 3.40", "C -0.85 -3.03 4.59", "H -0.80 -0.48 3.74", "H -0.52 -0.87 2.03", "H -1.99 -1.44 2.83", "H -0.67 -2.36 5.45", "H -0.43 -4.01 4.84", "H -1.94 -3.13 4.48", "C 3.47 -3.25 1.60", "N 2.20 -2.66 1.07", "C 2.18 -1.26 1.59", "H 3.56 -4.30 1.34", "H 3.51 -3.12 2.69", "H 4.32 -2.71 1.17", "H 1.31 -0.72 1.23", "H 3.08 -0.73 1.25", "H 2.19 -1.27 2.68"], "nearest_atoms_of_the_slab": ["O 0.00 0.00 0.00", "O 1.33 -7.48 0.00", "O -2.62 -1.82 0.00", "O 3.96 -5.67 0.00", "Sn -0.66 -4.68 -1.26", "Sn 2.00 -2.81 -1.26", "O -2.72 -4.56 -1.29", "O 4.06 -2.92 -1.30", "O 2.60 -0.84 -1.30", "O -1.26 -6.65 -1.30", "O 6.52 -3.74 0.04", "O -1.34 -9.24 0.03", "Sn 1.37 0.86 -1.18", "Sn -0.03 -8.34 -1.18", "Sn -3.89 -2.82 -1.17", "Sn 5.23 -4.66 -1.17", "O -0.06 -2.70 -1.11", "O 1.40 -4.79 -1.12", "Sn -3.27 -6.50 -1.58", "Sn 4.60 -0.99 -1.58", "Sn -1.26 -0.98 -1.19", "Sn 2.60 -6.50 -1.19", "O 5.20 0.94 -1.26", "O -3.86 -8.43 -1.27", "O -5.28 -6.39 -1.26", "O 6.62 -1.10 -1.27"]}}, "orbital_levels_from_the_vacuum_eV": {"about": "A thin slab's edges differ from a thick crystal's, and may be those of either face. An empty level within 1.2 eV of the vacuum is left out.", "r²SCAN+rVV10": {"clean_slab_over_the_whole_zone": {"highest_filled": -7.83, "lowest_empty": -6.4}, "free_adsorbate": {"highest_filled": -4.72}, "with_the_adsorbate_on_the_mesh": {"highest_filled": -5.11, "lowest_empty": -4.63, "shares_of_those_on_the_adsorbate": [0.99, 0.01]}}, "HSE06": {"clean_slab_over_the_whole_zone": {"highest_filled": -8.64, "lowest_empty": -6.22}, "free_adsorbate": {"highest_filled": -5.41}, "with_the_adsorbate_on_the_mesh": {"highest_filled": -5.77, "lowest_empty": -4.45, "shares_of_those_on_the_adsorbate": [0.99, 0.01]}}}, "runs_below": "They are those on the slab with its adsorbate, and any that ran out of memory. The references' had like inputs, and are left out with their warnings. The first steps were stopped after six on purpose, which the DFT code can call a failure.", "run_times": ["run in the DFT code that needed more memory, 2 runs: 44 to 759 s each on 8 vCPUs (AMD EPYC, Intel Xeon).", "relaxations with a learned potential, and not DFT (181 atoms): 78 s on one shared H100.", "search for poses with the learned potential PET-MAD-S 1.6.0 and D3 (181 atoms): 3,114 s on 16 vCPUs (AMD EPYC).", "r²SCAN+rVV10 first steps from several poses in the DFT code, 3 runs (181 atoms): 397 to 1,025 s each on 8 vCPUs (AMD EPYC).", "r²SCAN+rVV10 relaxation, 3 runs (181 atoms): 344 to 401 s each on 8 vCPUs (AMD EPYC).", "r²SCAN+rVV10 single point, 3 runs (181 atoms): 264 to 472 s each on 16 vCPUs (AMD EPYC, Intel Xeon).", "rev-vdW-DF2 and RPBE single points (181 atoms): 112 s on 8 vCPUs (Intel Xeon).", "HSE06 single point (181 atoms): 620 s on 8 vCPUs (AMD EPYC).", "ωB97M-V single point (181 atoms): 1,524 s on 16 vCPUs (AMD EPYC)."]}